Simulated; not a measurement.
{"material": "amorphous Si₂₀Ge₁₄Se₅₀S₁₆", "nominal_atomic_percent": {"Ge": 14.0, "S": 16.0, "Se": 50.0, "Si": 20.0}, "how_its_cells_were_made": "A learned potential (a NEP) cooled 6 melts of about 100 atoms (starting temperature 1200 K) at 0.7 K/ps, under 0.3 GPa, and another, PET-MAD, annealed them. VASP, in r²SCAN+rVV10 without spin, then relaxed each glass's atoms and volume at 0 K. The melts were cooled under a load, which was chosen to bring six trial glasses near their measured densities. So fast a quench leaves more disorder than a real glass has, and the composition may really crystallise or unmix.", "cell": "Number 6 of 6. One cell's values scatter about the glass's.", "atoms_in_the_cell": {"Ge": 14, "S": 16, "Se": 50, "Si": 20}, "structure": {"method": "A learned potential's quench, last relaxed in r²SCAN+rVV10 by our DFT code.", "cubic_cell_side_angstrom": 14.882, "positions_angstrom": {"Ge": [[9.59, 14.53, 10.22], [5.52, 9.17, 1.31], [7.69, 3.94, 5.98], [8.39, 0.15, 13.76], [6.23, 0.94, 1.55], [6.55, 6.9, 4.15], [10.62, 7.35, 13.16], [11.79, 14.55, 13.08], [5.29, 1.11, 4.94], [7.8, 7.02, 6.87], [4.77, 1.93, 13.79], [6.87, 13.1, 3.57], [14.39, 6.95, 1.8], [9.18, 12.29, 8.23]], "S": [[0.17, 6.75, 10.02], [12.51, 5.48, 1.54], [6.23, 8.3, 5.87], [8.57, 6.1, 4.92], [14.22, 10.8, 4.36], [2.56, 1.12, 8.19], [10.32, 3.21, 3.22], [9.79, 8.43, 0.08], [6.47, 8.08, 13.59], [1.6, 3.57, 10.94], [4.93, 2.14, 10.32], [13.39, 3.46, 12.83], [1.12, 5.82, 13.63], [9.73, 3.2, 6.89], [9.66, 9.61, 4.77], [6.69, 10.87, 3.73]], "Se": [[11.81, 0.23, 10.76], [7.3, 2.21, 14.74], [11.91, 0.82, 5.45], [12.5, 8.16, 6.4], [4.44, 5.15, 0.22], [9.45, 8.68, 11.58], [0.21, 2.52, 6.01], [3.96, 1.15, 1.14], [2.05, 9.84, 9.66], [2.39, 6.99, 7.28], [14.47, 10.97, 0.53], [3.61, 10.18, 13.14], [3.74, 6.99, 10.89], [11.29, 12.23, 13.4], [2.36, 4.72, 7.9], [4.82, 5.27, 4.12], [11.9, 5.15, 9.87], [9.36, 14.63, 7.88], [5.09, 14.45, 12.96], [10.14, 5.04, 13.03], [5.43, 13.8, 9.3], [7.33, 11.19, 7.27], [11.26, 11.36, 7.58], [0.22, 14.36, 3.75], [5.88, 10.05, 10.5], [12.59, 4.61, 5.22], [8.08, 1.2, 11.29], [4.87, 13.69, 4.68], [0.11, 7.11, 4.23], [7.51, 11.24, 13.71], [3.41, 8.24, 2.16], [6.92, 5.21, 8.01], [13.5, 3.72, 8.88], [7.05, 1.87, 3.57], [6.99, 13.58, 1.28], [8.96, 13.27, 4.68], [7.19, 7.53, 2.02], [1.67, 4.91, 2.31], [1.37, 13.85, 5.74], [13.93, 14.45, 14.12], [12.94, 7.21, 12.91], [1.57, 2.53, 14.26], [8.94, 12.28, 10.6], [12.23, 8.8, 2.53], [9.43, 8.12, 8.16], [6.17, 1.69, 7.06], [13.79, 2.37, 2.44], [10.53, 1.19, 14.32], [3.25, 2.21, 4.59], [11.91, 12.69, 2.17]], "Si": [[13.9, 1.31, 4.45], [1.98, 1.12, 6.11], [13.24, 10.87, 2.46], [10.61, 9.39, 6.66], [8.38, 9.12, 13.53], [12.25, 5.13, 12.14], [0.61, 4.75, 9.43], [12.31, 4.04, 3.03], [2.08, 7.56, 9.45], [11.01, 2.95, 5.25], [3.73, 6.01, 2.25], [3.78, 9.26, 11.01], [8.23, 11.14, 5.17], [4.65, 0.95, 8.57], [0.58, 3.95, 12.75], [5.84, 9.99, 12.78], [2.23, 4.59, 0.11], [5.87, 0.33, 11.02], [12.92, 12.59, 0.1], [13.5, 8.76, 4.45]]}}, "density": {"method": "The volume that VASP's r²SCAN+rVV10 gave after the learned potential's quench.", "known_error": "It was about 4% under the measured density in 32 chalcogenide glasses and films.", "g_per_cm3": 3.04}, "thermal_conductivity": {"method": "Calculated by the harmonic theory of Allen and Feldman, in r²SCAN+rVV10 without spin, by our plane-wave PAW DFT code. That relaxed the cell's atoms again at its volume, to 0.003 eV/Å, and found its force constants by perturbation theory, at 300 eV and Γ. They were interpolated to 4×4×4 wavevectors, with the long-ranged forces of the Born charges. A mode's diffusivity sums its couplings to the others by the heat flux, and we gave that sum's delta function a Gaussian's standard deviation of 0.53 meV, which is four spacings of the lower half of the modes. The modes have Bose–Einstein statistics, and the structure is frozen at every temperature. Anharmonicity, the long free paths of sound waves, any electrons' heat and a film's interfaces are left out.", "known_error": "It usually reads low, and it failed its check on changes. For about 35 chalcogenide glasses and films at room temperature, it gave a median of about 0.75 of the measured value, and 0.6 to 1.15 for eight in ten. Most bulk selenides read about 0.7, as did Ge₂Sb₂Te₅, the best-measured film, while one laboratory's films and two Te-rich glasses mostly read high. It followed the changes among bulk Ge–Ga–Se glasses, but among like tellurides it did worse than assuming none. Other temperatures are unchecked, and many such glasses soften or crystallise below 600 K.", "cautions": ["Some of these results are doubtful; see the notes after them."], "at_300_k_w_per_m_k": 0.12, "along_x_y_and_z_at_300_k_w_per_m_k": [0.124, 0.0936, 0.141], "by_temperature_w_per_m_k": {"100 K": 0.104, "150 K": 0.112, "200 K": 0.116, "250 K": 0.118, "300 K": 0.12, "400 K": 0.121, "500 K": 0.122, "600 K": 0.123}, "notes_on_the_results": {"cautions": ["In this cell, some interpolated modes away from Γ are imaginary, and are left out."]}}, "dielectric_response": {"method": "Perturbation theory in r²SCAN+rVV10 by our DFT code, on one shifted k-point, with the ions' part from the harmonic modes at Γ. One soft mode can dominate that part in a cell.", "known_error": "These weren't checked against measurements, and defect levels in a quenched cell's gap can inflate them. In 99 chalcogenide cells the electronic constant was a median 6% above that of a method in VASP, and the static one 9%.", "electronic_dielectric_constant": 4.4, "static_dielectric_constant": 6.89, "mean_born_charges_e": {"Ge": 2.14, "S": -1.4, "Se": -1.04, "Si": 2.22}}, "run_times": ["r²SCAN+rVV10 relaxation, perturbation theory with a field and Allen–Feldman sums in our DFT code (100 atoms): 1,042 s on 16 vCPUs (AMD EPYC)."]}